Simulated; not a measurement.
{"formula": "Cu6SnWS8", "space_group": "F-43m", "property": "point defect", "of": {"defect": "Nb on W's site"}, "method": {"name": "r²SCAN supercell at one k-point, searched from several starting structures in PBEsol, corrected for its size, and set against HSE06's band edges", "program": "VASP 6.6.1, with our DFT code for the band edges and the permittivity, and pydefect 0.10.1 for the correction", "known_error": "Twenty-four acceptors' levels were 0.26 eV from measured ones on average, and mostly too deep; formation energies were 0.5 eV off for Schottky and Frenkel pairs, nearly all in halides, and a like calculation of neutral oxygen vacancies was 0.8 eV off."}, "notes": ["Charges from +3 to −1 were calculated, in a supercell of 64 atoms whose images lie 10.8 Å apart. There, at one mean-value k-point, away from Γ, VASP relaxed twelve defect structures with PBEsol, and then, with r²SCAN, the best at each charge that the defect held. A relaxation stops, often at its first step in the second functional, once it is predicted to gain under 4 meV more in the first or 8 meV in the second, and that gain is counted. One that runs out of steps may have up to 50 meV left. The size correction (after Kumagai and Oba) uses a static permittivity of 8.4.", "Where Nb has a partly filled d or f shell, its levels are less sure, since r²SCAN misplaces such a shell.", "The remaining notes are on the crystal's structure and ground state.", "r²SCAN puts Cu's and Ag's filled d levels too high, so such a compound's gap is typically 0.6 to 1.1 eV too narrow, and can close."], "caution": "Some of these results are doubtful; see the notes after them.", "structure": {"cell": {"a": 10.808}, "sites": [["Cu", "24f", 0.2515, 0, 0], ["Sn", "4c", 0.25, 0.25, 0.25], ["W", "4a", 0, 0, 0], ["S", "16e", 0.3803, 0.3803, 0.3803], ["S", "16e", 0.8795, 0.8795, 0.8795]], "relaxed_in": "r²SCAN", "starting_structure": "a calculated one from the Materials Cloud three-dimensional crystals database, as copied in the data set Massive Atomic Diversity"}, "values": {"host_band_gap_eV": 1.6, "stable_charges": [0, -1], "transition_levels": [{"charges": "0/-1", "above_valence_band_eV": 0.22, "below_conduction_band_eV": 1.38, "kind": "probably a shallow acceptor"}], "formation_energy_with_fermi_level_at_valence_band_top_eV": {"0": 0.98, "-1": 1.2}, "formation_energy_with_fermi_level_in_mid_gap_eV": 0.4, "growth_for_these_energies": {"favours_the_defect": "most", "chemical_potentials_from_elements_at_0_K_eV": {"Nb": -2.41, "W": -1.06}, "in_equilibrium_with": ["solid Cu₃SnS₄ from Alexandria", "solid Cu₃NbS₄ from the Materials Project"]}, "unpaired_electrons": {"0": 1, "-1": 0}}, "ground_state": {"method": "r²SCAN", "program": "our DFT code", "energy_above_hull_meV_per_atom": 0, "magnetic_order": "none"}, "notes_on_the_results": {"notes": ["Aligned by the mean electrostatic potential, HSE06's valence-band top lies 0.66 eV below r²SCAN's, and its conduction-band bottom 0.14 eV above r²SCAN's, whose gap is 0.80 eV with the supercell's settings. These values leave out spin–orbit coupling, which narrows the ground state's gap by 0.03 eV. Unless it is said below, a deep level stays put while those edges move, so its depth changes by that edge's shift.", "At a charge of 0 the hole has a wide orbital made of the band's own states, so that hole's energy is counted from the valence-band top, and moves with it from r²SCAN to HSE06.", "At a charge of −1, it has 4 S at 2.31 Å and 6 Cu at 2.74 Å, where W had 4 S at 2.26 Å and 6 Cu at 2.72 Å. At a charge of 0, with one unpaired electron, it has 4 S at 2.31 Å and 6 Cu at 2.75 Å, where W had 4 S at 2.26 Å and 6 Cu at 2.72 Å.", "The following capture's numbers are only for information, and aren't settled, since a carrier has a wide orbital, which so small a cell confines. At a charge of 0 the defect can capture an electron from the conduction-band bottom, which frees 1.38 eV. The atoms then move, by 0.4 amu^½ Å in mass-weighted distance, and give 0.03 eV to phonons, so the emission peaks at 1.35 eV. Of that relaxation, 0.02 eV is the correction for the cell's size, mostly for the ions' polarisation beyond it. The motion and its forces are only those within the cell. They relax too little within the cell for the phonons' energy to be told from noise, but by a classical estimate the band is 0.10 eV wide at half its height at 300 K. As it came, that energy is 30 meV, for a Huang–Rhys factor of 1.1, which is only for information. The two states' parabolas cross 13.9 eV up, which is the classical barrier to capture without light. Any error in HSE06's gap passes into these energies.", "With the Fermi level at the valence-band top, the formation energy is 1.07 eV at a charge of +1. By these runs that charge is never stable, and in a larger cell the defect may not keep it.", "With the Fermi level less than 0.40 eV below the conduction-band bottom its energy is below zero, so it would form until it had pushed the Fermi level back.", "The level (0/−1) is probably shallow, since nearly all of its depth is the correction for the cell's size. Only the nearest neighbours are listed, so longer bonds may be left out.", "The remaining notes are on the crystal's structure and ground state.", "Learned potentials relaxed some other structures of this formula and put them higher, and DFT didn't calculate them, so one may still be lower."]}, "run_times": {"this_property": ["Our DFT code, r²SCAN single point (16 atoms, 3×3×3 k-mesh): 11 s on 4 vCPUs (AMD EPYC).", "Our DFT code, HSE06 single point (16 atoms, 4×4×4 k-mesh): 38 s on 16 vCPUs (AMD EPYC).", "Our DFT code, r²SCAN single point with band energies (16 atoms, 4×4×4 k-mesh, bands at 4 k-points): 13 s on 4 vCPUs (AMD EPYC).", "Our DFT code, r²SCAN DFPT Γ-point phonons, permittivity and Born charges with their ground state (16 atoms, 5×5×5 k-mesh, further k-points of its own for the field's response): 98 s on 16 vCPUs (AMD EPYC).", "pydefect, finite-size charge corrections, 15 runs: 2 to 3 s each on 4 vCPUs (AMD EPYC), summing to 37 s.", "Its runs, timed or not, include those on the perfect crystal, and any on an element, but not those behind its hull of competing phases."]}}